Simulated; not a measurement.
{"formula": "Ra3Y2Cu2PtO10", "space_group": "C2/m", "property": "relaxed structure and formation energy", "method": {"name": "r²SCAN", "program": "dft", "known_error": "On oxides and halides in our tests, it missed measured formation enthalpies by 0.07 eV per atom and volumes by 1% on average."}, "notes": ["A learned potential took the relaxation's first steps, and DFT finished it. No distortion of lower symmetry was looked for, except any that an order of spins or orbitals brings, so the crystal may be unstable against one.", "The values with spin–orbit coupling rest on a further run, with no atom moved and the spins started along c. All the others leave it out.", "The hull is built from a list of measured and predicted phases of these elements, in the same method. Most of those were relaxed by a learned potential and then loosely by DFT, which in a few left the potential's cell as it was.", "In our tests the cohesive energies of 22 transition metals missed by 0.4 eV per atom on average, and a compound carries its elements' errors in proportion.", "A label such as Ra1 counts that element's sites, in the structure's order.", "Our list of phases has no other structure of this formula, so none was compared.", "Nearly all the compounds of Ra from which the hull is built are copies of like elements' compounds, so a missing competing phase is likelier than usual.", "r²SCAN binds monovalent Cu in oxides too weakly against divalent Cu and the metal, by about 0.1 eV for each Cu atom in our test against measurement. So it makes Cu₂O unstable against CuO and Cu, though the real one is stable.", "Radium has no stable isotope, so this crystal is radioactive.", "r²SCAN can choose the wrong magnetic order, or give one to a crystal that really has none."], "caution": "Some of these results are doubtful; see the notes after them.", "values": {"formation_energy_eV_per_atom": -2.341, "energy_above_hull_meV_per_atom": 0, "cohesive_energy_eV_per_atom": 5.37, "band_gap_eV": 1.43, "gap_is_direct": false, "least_direct_gap_eV": 1.51, "density_g_per_cm3": 8.27, "volume_Å3_per_atom": 14.93, "magnetic_order": "antiferromagnetic", "kind_of_order_is_decided_in_this_method": true, "net_moment_μB_per_formula_unit": 0.0, "formation_energy_with_spin_orbit_eV_per_atom": -2.346, "band_gap_with_spin_orbit_eV": 1.39, "dimensions_of_bonding": 3, "is_polar": false, "nearest_neighbours_Å": {"Cu–O": 1.96, "Pt–O": 2.01, "Y–O": 2.28, "Ra–O": 2.57}, "neighbours": {"Ra1": "8 O (4 at 2.74 and 4 at 2.80 Å) [RaO₈ cube]", "Ra2": "9 O (1 at 2.57 and 8 at 2.97 to 3.07 Å) [2 more O at 3.56 Å]", "Y": "7 O at 2.28 to 2.53 Å and 1 Cu at 3.01 Å", "Cu": "5 O (2 at 1.96, 2 at 2.05 and 1 at 2.52 Å), 1 Pt at 2.75 Å and 1 Y at 3.01 Å", "Pt": "6 O (2 at 2.01 and 4 at 2.03 Å) [PtO₆ octahedron, angles 77 to 103°]", "O1": "1 Pt at 2.01 Å, 1 Y at 2.34 Å, 1 Cu at 2.52 Å and 3 Ra (1 at 2.57 and 2 at 2.97 Å)", "O2": "1 Pt at 2.03 Å, 1 Cu at 2.05 Å (Pt–O–Cu 85°), 1 Y at 2.53 Å and 3 Ra (1 at 2.74 and 2 at 2.99 Å)", "O3": "1 Cu at 1.96 Å, 2 Y at 2.28 and 2.33 Å and 2 Ra at 2.80 and 3.07 Å"}, "shortest_distances_of_other_pairs_Å": {"Y–Pt": 3.16, "Cu–Cu": 3.28, "Ra–Cu": 3.3, "Ra–Pt": 3.51, "Y–Y": 3.62, "Ra–Ra": 3.76, "Ra–Y": 3.8}, "lowest_mixture_of_other_formulas": [{"formula": "Ra2Y2CuPtO8", "space_group": "Pnma", "share_of_atoms": 0.389, "formation_energy_eV_per_atom": -2.498, "structure_is_by_analogy": true}, {"formula": "Ra2YCu3O6", "space_group": "P4/mmm", "share_of_atoms": 0.333, "formation_energy_eV_per_atom": -2.059, "structure_is_by_analogy": true}, {"formula": "Ra2YPtO6", "space_group": "Fm-3m", "share_of_atoms": 0.278, "formation_energy_eV_per_atom": -2.436, "structure_is_by_analogy": true}], "energy_above_that_mixture_meV_per_atom": -7}, "structure": {"cell": {"a": 12.655, "b": 5.926, "c": 7.431, "beta": 105.31}, "sites": [["Ra", "2a", 0, 0, 0], ["Ra", "4i", 0.1527, 0, 0.5382], ["Y", "4i", 0.3109, 0, 0.1251], ["Cu", "4i", 0.4086, 0, 0.7975], ["Pt", "2d", 0, 0.5, 0.5], ["O", "4i", 0.3356, 0, 0.4478], ["O", "8j", 0.0159, 0.2869, 0.7196], ["O", "8j", 0.1852, 0.2739, 0.1291]], "relaxed_in": "r²SCAN", "before_relaxation": {"source": "a guess, made by putting other elements into another crystal's structure, with its cell estimated from like compounds, by learned potentials and a fit to DFT's volumes", "space_group": "C2/m", "cell": {"a": 12.774, "b": 5.922, "c": 7.492, "beta": 106.08}, "sites": [["Ra", "2a", 0, 0, 0], ["Ra", "4i", 0.1558, 0, 0.5432], ["Y", "4i", 0.3131, 0, 0.1207], ["Cu", "4i", 0.4095, 0, 0.797], ["Pt", "2d", 0, 0.5, 0.5], ["O", "4i", 0.3364, 0, 0.4482], ["O", "8j", 0.0208, 0.2818, 0.7177], ["O", "8j", 0.1848, 0.2666, 0.1278]]}}, "notes_on_the_results": {"notes": ["Through its 8 O, Ra1 shares edges with 4 Ra, 6 Y and 4 Cu, and corners with 4 Ra and 4 Pt. Through its 9 O, Ra2 shares faces with 1 Ra, 2 Y, 1 Cu and 2 Pt, edges with 4 Ra, 1 Y and 2 Cu, and corners with 4 Ra, 3 Y, 2 Cu and 1 Pt. Through its 7 O, Y shares faces with 2 Ra and 1 Pt, edges with 4 Ra, 2 Y and 2 Cu, and corners with 3 Ra and 3 Cu. Through its 5 O, Cu shares faces with 1 Ra and 1 Pt, edges with 4 Ra and 2 Y, and corners with 2 Ra and 3 Y. Through its 6 O, Pt shares faces with 4 Ra, 2 Y and 2 Cu, and corners with 6 Ra.", "The formation energy is relative to bcc Ra, hcp Y (ferromagnetic in r²SCAN, unlike the real metal; the moments lower that metal by about 40 meV per Y atom), fcc Cu, fcc Pt and O₂ molecules.", "The relaxed crystal is itself among the listed phases, one built by analogy with a form of Ba₃Y₂Cu₂PtO₁₀.", "The band gap is indirect, from Γ to a point near k = (1, 0.27, −0.49). The least direct gap lies at Γ. Here k is in the reciprocal axes of the conventional cell.", "Without a U, the gap in r²SCAN of a compound with moments on an open d shell can be several times too narrow."]}, "run_times": {"relaxation_and_ground_state": ["The learned potential PET-MAD, first guess at the structure, which DFT may not use (18 atoms): 11 s on 4 vCPUs (Intel Xeon).", "r²SCAN single point, 8 runs (18 atoms): from 27 s (30 k-points, light settings) to 1.8 min (30 k-points, spin-polarised, light settings) on 4 vCPUs (Intel Xeon), summing to 8.3 min.", "r²SCAN single point, 12 runs (spin-polarised): from 19 s (36 atoms, 15 k-points, light settings) to 2.5 min (18 atoms, 162 k-points) on 16 vCPUs (Intel Xeon), summing to 9.0 min.", "r²SCAN relaxation (18 atoms, 72 k-points, spin-polarised, 10 steps): 3.8 min on 16 vCPUs (Intel Xeon).", "r²SCAN single point with band energies, 3 runs (18 atoms, spin-polarised): from 20 s (30 k-points, bands at 12 k-points) to 3.7 min (162 k-points, bands at 107 k-points) on 16 vCPUs, summing to 6.2 min.", "r²SCAN+SOC single point with band energies (18 atoms, 30 k-points, bands at 12 k-points): 2.3 min on 16 vCPUs (Intel Xeon).", "Together these used 6.3 vCPU-hours."]}}